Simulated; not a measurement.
{"formula": "FeRu5Ga4", "space_group": "P4/mmm", "property": "orbital make-up of the electronic states", "method": {"name": "r²SCAN, with Löwdin's projections of the states", "program": "our DFT code", "known_error": "In our tests on 61 crystals, our DFT code and VASP agreed within 0.05 eV on a centre and 1 point on a share nine times in ten, but another choice of orbitals often changes a share by 10 to 60% of itself, and typically moves a centre by 0.1 eV, or by 0.3 for an early metal's d and 0.7 for a metal's p."}, "notes": ["Our DFT code projects the states on free atoms' orbitals, made orthogonal by Löwdin's method, and our own script averages over energy, so counts and shares are approximate.", "A shell's centre is the mean energy of the middle 80% of its filled states, over all its element's atoms, and its marks are the means around their 10% and 90% points. Its count includes its share of the bonds, so a formally empty shell has one too.", "Energies are from the Fermi level, and states are counted down to −12 eV, or −17 for Ga 4s and Ga 4p. A shell may have gaps between its marks, so its centre is a mean and needn't be a level. Weight in a distant band can pull a mark far out, and the centre too.", "Densities of states are of both spins, and are converged to about 5%, except beside narrow peaks and in dips. Those at the Fermi level are averaged over about 0.1 eV, so beside a steep edge they take in its tail.", "The rest of the states lies in shells that aren't named, such as most elements' outer s, or in no orbital, as between the atoms. Most metals' empty p shells aren't projected on, so their neighbours' counts and shares take in part of that weight.", "The remaining notes are on the crystal's structure and ground state.", "r²SCAN puts the magnetic metals Cr, Fe and Co too low in energy beside many of their compounds, so one that has been made can seem unstable, most of all where that element is among its competing phases.", "r²SCAN can give a metal moments that are too large, or that the real one lacks, and can choose the wrong order."], "structure": {"cell": {"a": 2.99, "c": 14.953}, "sites": [["Fe", "1a", 0, 0, 0], ["Ru", "1d", 0.5, 0.5, 0.5], ["Ru", "2h", 0.5, 0.5, 0.0973], ["Ru", "2h", 0.5, 0.5, 0.2985], ["Ga", "2g", 0, 0, 0.1991], ["Ga", "2g", 0, 0, 0.3995]], "relaxed_in": "r²SCAN", "starting_structure": "a calculated one from the Alexandria database"}, "values": {"filled_shells": {"Fe 3d": {"electrons_per_atom": 6.4, "centre_eV": -3.58, "lower_mark_eV": -5.2, "upper_mark_eV": -1.4}, "Ru 4d": {"electrons_per_atom": 7.5, "centre_eV": -2.26, "lower_mark_eV": -5.1, "upper_mark_eV": -0.5}, "Ga 4s": {"electrons_per_atom": 1.0, "centre_eV": -7.52, "lower_mark_eV": -9.6, "upper_mark_eV": -4.5}, "Ga 4p": {"electrons_per_atom": 2.0, "centre_eV": -4.02, "lower_mark_eV": -8.0, "upper_mark_eV": -1.2}}, "states_at_the_fermi_level_per_eV_per_atom": 0.85, "mean_states_per_eV_per_atom_in_ranges_from_the_fermi_level": {"−1.5 to 0 eV": 1.07, "−0.3 to 0 eV": 0.84, "0 to 0.3 eV": 0.61, "0 to 1.5 eV": 0.49}, "shares_at_the_fermi_level_percent": {"Ru 4d": 85, "Ga 4p": 6, "Fe 3d": 5, "the rest": 3}, "states_at_the_fermi_level_per_eV_per_atom_of_its_element": {"Fe 3d": 0.41, "Ru 4d": 1.46, "Ga 4s": 0.008, "Ga 4p": 0.13}}, "ground_state": {"method": "r²SCAN", "program": "our DFT code", "energy_above_hull_meV_per_atom": 24, "magnetic_order": "antiferromagnetic"}, "notes_on_the_results": {"notes": ["Within 1.5 eV of the Fermi level the density of states, per eV and atom and averaged over about 0.1 eV, is highest (1.21) at −0.65 eV. Within 1.5 eV of the Fermi level it is lowest (0.29) at +0.80 eV."]}, "run_times": {"this_property": ["Our DFT code, r²SCAN single point with density of states (40 atoms, 135 k-points, 640-point k-mesh for the density of states, spin-polarised): 4.1 min on 16 vCPUs (AMD EPYC)."]}}